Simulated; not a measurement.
{"material": "amorphous Zn₆₄Sn₂₆Ga₁₀ oxide", "family": "amorphous oxide semiconductors", "design": {"base": "Zn", "second": "Sn", "second_percent": 26, "third": "Ga", "third_percent": 10, "fourth": null, "fourth_percent": 0}, "nominal_atomic_percent": {"Ga": 4.33, "O": 56.71, "Sn": 11.26, "Zn": 27.71}, "method": "One cell of this glass, which learned potentials quenched from the melt and DFT then relaxed. One cell's values scatter about the glass's. Springs kept the hot anions from pairing. So fast a quench leaves more disorder than a real glass has, and the composition may really crystallise or unmix. VASP then calculated the cells in r²SCAN+rVV10 at one k-point, without spin. A cell counts as relaxed if no force is over 0.15 eV/Å. A learned potential proposes how the ions follow a strain or a field, and directions in which it slides are pinned. That can leave one cell's modulus a fifth too high. The moduli are Voigt's averages, an upper bound. Neighbours are counted within 1.32 times the cation's usual distance to its three nearest anions, and their means are over the cations. The mean bond length averages each kind of bond's median. The formation energy is from the elements' crystals and molecules, whose runs had their own cutoff and k-meshes, with no correction. The electrons' responses are plain r²SCAN's. The spectrum is of independent electrons on a finer mesh, with the empty bands raised by HSE06's shift. Tauc's line is fitted where α is 30,000 to 200,000 per cm, and no gap is given where it ends well below the cells' lowest transitions. The index is at 633 nm, from ε∞ in a finite field, with that spectrum's dispersion.", "check_against_measurements": {"summary": "Against measurements on dense films and bulk glasses of oxides and oxynitrides, this method's mean error, and its root-mean-square error in a change, were: density 1% low and 5% (45 cases); Young's modulus 18% low and 21% (29 cases); index 1% high and 3% (34 cases); dielectric constant κ 3% low and 37% (76 cases); Tauc gap 13% low and 23% (31 cases, and 1 with no value). Over amorphous materials of all sorts, they were 1% high and 2% for 50 bond lengths, and 1% high and 13% for 53 coordination numbers. No formation energy or thermal conductivity was compared.", "properties": {"density": {"bar": "met", "least_change_taken_as_resolved": "12%"}, "Young's modulus": {"bar": "missed, with an error in a change of 21% (23% among films), against a bar of 11% and 64% for predicting no change", "least_change_taken_as_resolved": "26%"}, "refractive index": {"bar": "missed, with an error in a change of 4.1% among films, against a bar of 3.5% and 19% for predicting no change", "least_change_taken_as_resolved": "7%"}, "dielectric constant κ": {"bar": "missed, with an error in a change of 37% (45% among films), against a bar of 15% and 90% for predicting no change", "least_change_taken_as_resolved": "57%"}, "mean bond length": {"bar": "missed, with an error in a change of 2.7% among films, against a bar of 2% and 22% for predicting no change", "least_change_taken_as_resolved": "4%"}, "mean coordination number": {"bar": "missed, with an error in a change of 13% (15% among films), against a bar of 10% and 69% for predicting no change", "least_change_taken_as_resolved": "17%"}}}, "atoms_in_the_cell": {"Ga": 4, "O": 55, "Sn": 11, "Zn": 27}, "density_g_per_cm3": 5.948, "youngs_modulus_gpa": 104.45, "mean_coordination": 4.667, "mean_bond_length_angstrom": 2.01, "formation_energy_ev_per_atom": -1.671, "bulk_modulus_gpa": 104.28, "shear_modulus_gpa": 39.177, "failures": [], "structure_from_the_learned_potential": {"cubic_cell_side_angstrom": 10.606, "positions_angstrom": {"Ga": [[8.419, 10.54, 9.274], [8.247, 2.192, 2.79], [0.686, 1.709, 2.749], [2.823, 0.604, 4.573]], "O": [[6.607, 2.684, 3.724], [2.067, 0.506, 2.901], [1.661, 9.26, 7.478], [1.265, 6.894, 10.154], [5.536, 3.008, 1.238], [9.164, 4.286, 8.82], [0.544, 4.416, 10.233], [9.714, 0.817, 3.228], [5.127, 4.648, 5.058], [9.723, 9.961, 8.054], [3.393, 6.939, 6.507], [0.13, 8.694, 2.562], [9.827, 8.885, 5.35], [9.483, 6.046, 3.533], [4.62, 0.192, 6.796], [5.005, 2.793, 8.284], [1.236, 3.181, 3.728], [9.081, 6.399, 0.444], [8.835, 9.473, 0.076], [3.936, 2.06, 4.974], [9.151, 3.187, 4.116], [2.806, 9.353, 4.901], [4.99, 0.095, 3.279], [6.728, 10.222, 8.614], [6.821, 5.452, 2.431], [5.481, 8.489, 6.129], [0.546, 1.843, 9.05], [9.795, 1.556, 6.518], [3.919, 8.477, 8.908], [1.403, 5.859, 2.001], [1.61, 1.227, 5.873], [3.034, 3.2, 10.547], [7.432, 0.694, 1.976], [7.707, 8.488, 2.789], [1.703, 10.026, 10.532], [6.645, 4.86, 9.924], [10.498, 4.747, 5.807], [1.611, 6.603, 4.468], [2.773, 1.018, 8.377], [0.472, 6.748, 7.609], [4.002, 5.562, 10.236], [8.8, 3.274, 1.315], [2.523, 4.042, 6.333], [7.488, 6.495, 5.355], [4.362, 0.5, 0.034], [5.967, 7.808, 0.232], [7.599, 3.943, 6.597], [5.694, 5.868, 7.577], [0.675, 1.942, 0.947], [8.596, 7.11, 8.505], [8.395, 1.772, 9.345], [7.29, 0.184, 5.196], [3.601, 4.638, 2.755], [4.9, 7.167, 3.696], [3.339, 8.349, 1.792]], "Sn": [[0.744, 0.489, 7.572], [5.498, 4.131, 2.986], [10.19, 6.009, 9.325], [2.215, 5.143, 0.355], [8.58, 4.841, 5.001], [9.864, 2.823, 10.28], [5.401, 6.585, 5.645], [2.243, 1.332, 10.288], [1.667, 5.833, 6.328], [4.988, 3.77, 10.078], [3.61, 8.994, 6.876]], "Zn": [[5.07, 6.87, 9.191], [4.189, 8.978, 3.462], [4.382, 9.086, 0.214], [0.523, 5.0, 3.563], [0.283, 2.828, 5.479], [1.714, 9.452, 1.747], [5.546, 1.051, 1.512], [5.708, 1.326, 4.815], [8.657, 7.708, 4.256], [6.262, 7.278, 2.127], [0.931, 8.484, 4.416], [3.045, 3.733, 4.434], [7.841, 7.882, 10.278], [3.063, 6.589, 2.97], [7.528, 5.405, 8.208], [9.748, 8.215, 7.226], [7.826, 4.896, 0.87], [10.315, 6.965, 1.81], [4.998, 0.654, 8.726], [1.904, 8.495, 9.32], [6.549, 9.957, 6.761], [3.282, 2.246, 6.969], [6.838, 10.035, 3.417], [5.632, 3.92, 6.827], [9.253, 0.236, 5.148], [8.631, 2.669, 7.605], [9.101, 9.881, 1.918]]}}, "structure_relaxed_by_dft": {"cubic_cell_side_angstrom": 10.57, "positions_angstrom": {"Ga": [[8.384, 10.5, 9.26], [8.221, 2.177, 2.776], [0.692, 1.702, 2.74], [2.869, 0.611, 4.526]], "O": [[6.596, 2.677, 3.723], [2.091, 0.513, 2.854], [1.652, 9.222, 7.428], [1.284, 6.86, 10.109], [5.532, 2.994, 1.234], [9.141, 4.273, 8.775], [0.551, 4.402, 10.201], [9.684, 0.802, 3.216], [5.086, 4.632, 5.026], [9.688, 9.924, 8.039], [3.38, 6.917, 6.484], [0.131, 8.675, 2.57], [9.791, 8.853, 5.34], [9.435, 6.024, 3.521], [4.616, 0.212, 6.729], [4.994, 2.769, 8.257], [1.252, 3.179, 3.713], [9.05, 6.385, 0.442], [8.818, 9.424, 0.091], [3.934, 2.098, 4.956], [9.143, 3.174, 4.099], [2.795, 9.316, 4.869], [4.942, 0.112, 3.308], [6.686, 10.168, 8.611], [6.822, 5.428, 2.45], [5.473, 8.461, 6.112], [0.567, 1.858, 8.99], [9.761, 1.543, 6.494], [3.919, 8.47, 8.858], [1.376, 5.844, 1.998], [1.616, 1.209, 5.832], [3.03, 3.182, 10.523], [7.391, 0.676, 1.968], [7.672, 8.458, 2.782], [1.668, 9.987, 10.475], [6.628, 4.85, 9.893], [10.452, 4.732, 5.8], [1.606, 6.581, 4.454], [2.788, 0.994, 8.35], [0.458, 6.732, 7.587], [3.981, 5.54, 10.176], [8.781, 3.255, 1.306], [2.522, 4.04, 6.335], [7.457, 6.476, 5.357], [4.328, 0.496, 0.053], [5.935, 7.776, 0.236], [7.552, 3.915, 6.564], [5.658, 5.832, 7.549], [0.664, 1.918, 0.932], [8.546, 7.087, 8.473], [8.357, 1.77, 9.324], [7.278, 0.184, 5.188], [3.586, 4.631, 2.696], [4.884, 7.136, 3.683], [3.32, 8.3, 1.772]], "Sn": [[0.741, 0.481, 7.537], [5.479, 4.114, 2.973], [10.157, 5.995, 9.297], [2.217, 5.117, 0.378], [8.538, 4.818, 4.979], [9.842, 2.818, 10.229], [5.374, 6.562, 5.63], [2.244, 1.319, 10.258], [1.652, 5.821, 6.313], [4.977, 3.756, 10.04], [3.599, 8.975, 6.835]], "Zn": [[5.048, 6.852, 9.151], [4.177, 8.936, 3.434], [4.369, 9.051, 0.21], [0.508, 4.979, 3.548], [0.283, 2.811, 5.458], [1.703, 9.417, 1.727], [5.512, 1.042, 1.518], [5.703, 1.341, 4.858], [8.62, 7.684, 4.255], [6.239, 7.245, 2.121], [0.939, 8.472, 4.411], [3.039, 3.758, 4.417], [7.8, 7.849, 10.239], [3.039, 6.576, 2.958], [7.497, 5.371, 8.168], [9.678, 8.18, 7.201], [7.81, 4.881, 0.875], [10.261, 6.955, 1.818], [4.962, 0.648, 8.687], [1.901, 8.461, 9.272], [6.547, 9.917, 6.75], [3.25, 2.248, 6.943], [6.796, 9.997, 3.422], [5.587, 3.899, 6.798], [9.234, 0.228, 5.126], [8.595, 2.652, 7.571], [9.07, 9.841, 1.927]]}}, "run_times": ["melt and quench on the learned potential PET-MAD-S 1.6 (with VASP's single points, to correct its pressure), 6 runs (97 to 104 atoms): 2,191 to 4,944 s each on 16 vCPUs (AMD EPYC, Intel Xeon).", "r²SCAN+rVV10 relaxation in VASP, 6 runs (97 to 104 atoms): 1,124 to 2,986 s each on 16 vCPUs (AMD EPYC, Intel Xeon).", "r²SCAN response to a field in VASP, 4 runs (97 atoms): 2,939 to 3,568 s each on 16 vCPUs (AMD EPYC).", "r²SCAN+rVV10 force constants in VASP, 4 runs (97 atoms): 1,787 to 2,259 s each on 16 vCPUs (AMD EPYC, Intel Xeon).", "r²SCAN+rVV10 elastic constants in VASP, 6 runs (97 to 104 atoms): 1,997 to 3,433 s each on 16 vCPUs (AMD EPYC, Intel Xeon).", "HSE06 levels in VASP, 4 runs (97 atoms): 311 to 515 s each on 16 vCPUs (AMD EPYC, Intel Xeon).", "r²SCAN optical spectrum in VASP, 4 runs (97 atoms): 1,496 to 2,604 s each on 16 vCPUs (AMD EPYC, Intel Xeon)."]}